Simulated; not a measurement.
{"formula": "Cs4IO5", "space_group": "I4", "property": "band gap", "method": {"name": "HSE06, without phonons or spin–orbit coupling, but for the values that name the coupling", "program": "dft", "known_error": "We have no test on such magnets, and in our tests on 44 magnetic insulators of 3d metals HSE06 missed the measured gap by 0.7 eV on average."}, "notes": ["The least direct gap is taken within one spin.", "That is with the moments along c, and is only an estimate, since a magnet's band edges may be other states in the two methods.", "Coordinates of k are in the reciprocal axes of the conventional cell.", "The remaining notes are on the crystal's structure and ground state.", "r²SCAN+rVV10 can choose the wrong magnetic order, or give one to a crystal that really has none."], "caution": "The crystal's structure or ground state is in some doubt; see the notes after the results.", "values": {"band_gap_eV": 1.57, "gap_type": "between opposite spins", "valence_top_at": "zone-boundary point k = (0.5, 0.5, 0.5)", "conduction_bottom_at": "Γ", "least_direct_gap_eV": 2.76, "least_direct_gap_at": "Γ", "band_gap_with_spin_orbit_eV": 1.57, "sizes_of_the_largest_moments_within_atomic_spheres_μB": {"O": 0.17}}, "structure": {"cell": {"a": 8.748, "c": 5.988}, "sites": [["Cs", "8c", 0.0892, 0.2996, 0], ["I", "2a", 0, 0, 0.4877], ["O", "2a", 0, 0, 0.1804], ["O", "8c", 0.0748, 0.2101, 0.5066]], "relaxed_in": "r²SCAN+rVV10", "starting_structure": "a calculated one from the Alexandria database"}, "ground_state": {"method": "r²SCAN+rVV10", "program": "dft", "energy_above_hull_meV_per_atom": 67, "band_gap_eV": 0.77, "band_gap_with_spin_orbit_eV": 0.77, "magnetic_order": "ferromagnetic", "kind_of_order_is_decided_in_this_method": false}, "notes_on_the_results": {"notes": ["The valence top is in the majority spin, and the conduction bottom in the other.", "Spin–orbit coupling doesn't change the gap in r²SCAN+rVV10 on this structure, and so is taken not to change HSE06's.", "The remaining notes are on the crystal's structure and ground state.", "The magnetic order is undecided, since the lowest states are too close to rank with confidence.", "The gap depends on the order: in r²SCAN+rVV10 and on the same k-points, another state, with opposed spins and no net moment, has a gap that is 0.22 eV wider."]}, "run_times": {"this_property": ["HSE06 single point with band energies (10 atoms, 45 k-points, bands at 5 k-points, spin-polarised): 63 s on 16 vCPUs (Intel Xeon)."]}}